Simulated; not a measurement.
{"formula": "Sr3Cu4Sb4", "space_group": "Immm", "property": "orbital make-up of the electronic states", "method": {"name": "r²SCAN, with Löwdin's projections of the states", "program": "our DFT code", "known_error": "In our tests on 61 crystals, our DFT code and VASP agreed within 0.05 eV on a centre and 1 point on a share nine times in ten, but another choice of orbitals often changes a share by 10 to 60% of itself, and typically moves a centre by 0.1 eV, or by 0.3 for an early metal's d and 0.7 for a metal's p."}, "notes": ["Our DFT code projects the states on free atoms' orbitals, made orthogonal by Löwdin's method, and our own script averages over energy, so counts and shares are approximate.", "A shell's centre is the mean energy of the middle 80% of its filled states, over all its element's atoms, and its marks are the means around their 10% and 90% points. Its count includes its share of the bonds, so a formally empty shell has one too.", "Energies are from the Fermi level, and states are counted down to −12 eV, or −17 for Sb 5s and Sb 5p. A shell may have gaps between its marks, so its centre is a mean and needn't be a level. Weight in a distant band can pull a mark far out, and the centre too.", "Densities of states are of both spins, and are converged to about 5%, except beside narrow peaks and in dips. Those at the Fermi level are averaged over about 0.1 eV, so beside a steep edge they take in its tail.", "The rest of the states lies in shells that aren't named, such as most elements' outer s, or in no orbital, as between the atoms. Most metals' empty p shells aren't projected on, so their neighbours' counts and shares take in part of that weight.", "The empty d shell of Sr is projected on for the shares, and not for the counts.", "The d shell of Sr is wide enough to take in part of the neighbours' states, so its weight at the Fermi level can be too high.", "These states are calculated without spin–orbit coupling, which would split Sb 5p."], "structure": {"cell": {"a": 4.749, "b": 7.089, "c": 15.228}, "sites": [["Sr", "2a", 0, 0, 0], ["Sr", "4j", 0.5, 0, 0.3676], ["Cu", "8l", 0, 0.3224, 0.3331], ["Sb", "4h", 0, 0.2027, 0.5], ["Sb", "4i", 0, 0, 0.2195]], "relaxed_in": "r²SCAN", "starting_structure": "a calculated one from the Open Quantum Materials Database"}, "values": {"filled_shells": {"Cu 3d": {"electrons_per_atom": 9.8, "centre_eV": -2.92, "lower_mark_eV": -3.8, "upper_mark_eV": -2.0}, "Sb 5s": {"electrons_per_atom": 1.7, "centre_eV": -9.73, "lower_mark_eV": -10.9, "upper_mark_eV": -5.9}, "Sb 5p": {"electrons_per_atom": 4.4, "centre_eV": -2.92, "lower_mark_eV": -5.1, "upper_mark_eV": -1.0}}, "states_at_the_fermi_level_per_eV_per_atom": 0.14, "mean_states_per_eV_per_atom_in_ranges_from_the_fermi_level": {"−1.5 to 0 eV": 0.38, "−0.3 to 0 eV": 0.18, "0 to 0.3 eV": 0.12, "0 to 1.5 eV": 0.22}, "shares_at_the_fermi_level_percent": {"Sb 5p": 54, "Sr 4d": 21, "Cu 3d": 16, "Sb 5s": 3, "the rest": 6}, "states_at_the_fermi_level_per_eV_per_atom_of_its_element": {"Sr 4d": 0.11, "Cu 3d": 0.061, "Sb 5s": 0.011, "Sb 5p": 0.21}}, "ground_state": {"method": "r²SCAN", "program": "our DFT code", "energy_above_hull_meV_per_atom": 67, "magnetic_order": "none"}, "notes_on_the_results": {"notes": ["Within 1.5 eV of the Fermi level the density of states, per eV and atom and averaged over about 0.1 eV, is highest (0.81) at the lower end of that range. Within 1.5 eV of the Fermi level it is lowest (0.11) at +0.20 eV."]}, "run_times": {"this_property": ["Our DFT code, r²SCAN single point with density of states, 2 runs (11 atoms, 8×8×8 k-mesh, 15×15×15 k-mesh for the density of states): 1.9 to 2.2 min each on 16 vCPUs (Intel Xeon).", "Of these, the runs added for the analysis of the shells (methods run: r²SCAN) used 35 vCPU-minutes.", "Of these, the runs added for the analysis of the Fermi level (methods run: r²SCAN) used 30 vCPU-minutes.", "A calculation may also rest on runs that weren't added for it."]}}